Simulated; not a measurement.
{"formula": "Hf3Fe2Ir", "space_group": "P4/mmm", "property": "optical response and colour of a metal", "method": {"name": "r²SCAN", "program": "dft", "known_error": "In our tests on 21 metals, its reflectance near 633 nm missed the measured one by 4 percentage points in the median, but by 19 to 28 in copper, TiN and AuAl₂, and in an earlier test by 38 in VN."}, "notes": ["The spectrum is that of independent particles, without local fields or spin–orbit coupling. The free electrons' damping isn't calculated, but taken as 0.1 eV. The transitions between bands are smeared by 0.1 eV, and their lifetimes, which would smooth peaks and dips, are left out.", "A reflectance is a flat surface's at normal incidence, and the colour is that of its mirror reflection in daylight. They and ε are means over polarisations. The film is free-standing and has that mean ε, and the sunlight is AM1.5G. The sphere is far smaller than the wavelength, and a value for a range is a mean over photon energy. The dip is the lowest clear local minimum from 390 to 750 nm, and its place is only rough.", "These are the figures of the magnetic order that is given, and can change much with that order. The plasma energy and colour can be far off if the moments are false.", "The lowest plasmon is taken as the first energy at which ε₁ rises through zero with an ε₂ under 2, or under 5 if that zero is sharp. The strongest peak of energy loss can lie far higher. Over 8 eV ε₁ often grazes zero, so the plasmon can be many eV wide, and another zero could have counted. Its energy hasn't been tested against measurement.", "The remaining notes are on the crystal's structure and ground state.", "r²SCAN puts the magnetic metals Cr, Fe and Co too low in energy beside many of their compounds, so one that has been made can seem unstable, most of all where that element is among its competing phases.", "r²SCAN can give a metal moments that are too large, or that the real one lacks, and can choose the wrong order."], "values": {"unscreened_plasma_energy_of_free_electrons_eV": 4.19, "least_unscreened_plasma_energy_over_polarisations_eV": 4.06, "polarisation_of_plasmon_and_onset": "none, as they are those of the mean ε", "lowest_plasmon_eV": 15.84, "interband_onset_eV": null, "reflectance_percent": {"450 nm": 47, "550 nm": 49, "633 nm": 49, "650 nm": 50}, "permittivity_at_633_nm": {"ε1": 6.3, "ε2": 19}, "dip_in_reflectance": {"wavelength_nm": 470, "reflectance_percent": 46}, "interband_ε2": {"0.5 eV": 48, "0.75 eV": 31, "1 eV": 25, "1.25 eV": 21, "1.5 eV": 20, "2 eV": 19, "3 eV": 17, "5 eV": 11}, "colour_CIELAB": {"L*": 75, "a*": -1, "b*": 2, "C*": 2}, "sunlight_absorbed_by_an_opaque_piece_percent": 47, "daylight_through_a_10_nm_film_percent": 24, "width_of_hyperbolic_range_eV": 0.0, "absorption_of_a_small_sphere_in_water_um2_per_um3": {"400 to 700 nm": 12, "700 to 1350 nm": 5.7}, "mean_interband_ε2_from_800_to_2500_nm": 27}, "structure": {"cell": {"a": 3.172, "c": 9.668}, "sites": [["Hf", "1a", 0, 0, 0], ["Hf", "2g", 0, 0, 0.3224], ["Fe", "2h", 0.5, 0.5, 0.1676], ["Ir", "1d", 0.5, 0.5, 0.5]], "relaxed_in": "r²SCAN", "starting_structure": "a calculated one from the Alexandria database"}, "ground_state": {"method": "r²SCAN", "program": "dft", "energy_above_hull_meV_per_atom": 85, "magnetic_order": "ferromagnetic"}, "notes_on_the_results": {"notes": ["The free electrons' plasma energy is 4.19 eV (4.1 across c and 4.4 along c). The mean ε₁ first rises through zero at 1.13 eV, but with an ε₂ of 23 that is too damped to count as a plasmon. The lowest zero that is sharp, or has little loss, is the plasmon at 15.84 eV.", "The mean ε₂ of the transitions between bands is already over 1 at 0.3 eV, the lowest energy that is looked at, so no onset is given. A clear window, in which it stays under 1 just above the plasmon, is looked for only where the plasmon lies under 5 eV.", "At 633 nm, depending on the polarisation, it reflects 48% across c and 52% along c, a contrast of 4 points.", "The absorption of a small sphere of it in water has no strong, clear peak between 0.5 and 5 eV, but rises to 43 μm² per μm³ by 5 eV. The sphere's plasmon needs ε₁ near −3.5 and a small ε₂.", "From 4.79 eV to 5.37 eV, ε₁ is negative for one polarisation and positive for another, and that is the widest of several such stretches. But to count as hyperbolic it has to be larger in size than ε₂ in both, and no such range is 0.05 eV wide. Within that stretch it comes nearest at 5.06 eV, where ε is 0.36 + 11i across c and −0.37 + 11i along c."]}, "run_times": {"this_property": ["r²SCAN single point with independent-particle optics (6 atoms, 968 k-points, 484-point k-mesh for the optics, 126 bands, k·p interpolation between the k-points, spin-polarised): 3.2 min on 4 vCPUs (Intel Xeon)."]}}